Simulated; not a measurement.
{"formula": "BaMg4In2", "space_group": "P4_2/mnm", "property": "electric field gradients and quadrupole couplings", "method": {"name": "r²SCAN", "program": "dft", "known_error": "In our tests on 74 crystals, 83 quadrupole couplings of various elements lay typically 10% from the measured ones, and within 25% four times in five, though small ones can be far off."}, "notes": ["The gradients are for atoms at rest. Vzz is the tensor's principal value of largest size. A coupling is the size of eQVzz/h, for the isotope's tabulated quadrupole moment Q (Stone, IAEA, INDC(NDS)-0833, 2021).", "Spin–orbit coupling is left out, which can move the gradients at and beside In. In our tests it moved some heavy elements' by next to nothing, and Bi's in Bi₂Se₃ by over half."], "caution": "Some of these results are doubtful; see the notes after them.", "structure": {"cell": {"a": 8.968, "c": 4.807}, "sites": [["Ba", "2a", 0, 0, 0], ["Mg", "8i", 0.1555, 0.5904, 0], ["In", "4f", 0.2827, 0.2827, 0]], "relaxed_in": "r²SCAN", "starting_structure": "a calculated one from the Alexandria database"}, "values": {"sites": {"Ba": {"Vzz_1e21_V_per_m2": -2.38, "asymmetry": 0.29, "isotope": "137Ba", "quadrupole_coupling_size_MHz": 13.6, "highest_NQR_line_MHz": 6.87}, "Mg": {"Vzz_1e21_V_per_m2": 0.7, "asymmetry": 0.39, "isotope": "25Mg", "quadrupole_coupling_size_MHz": 3.39, "highest_NQR_line_MHz": 0.988}, "In": {"Vzz_1e21_V_per_m2": 5.69, "asymmetry": 0.39, "Vzz_axis": "at right angles to c", "isotope": "115In", "quadrupole_coupling_size_MHz": 106, "highest_NQR_line_MHz": 17.5}}}, "ground_state": {"method": "r²SCAN", "program": "dft", "energy_above_hull_meV_per_atom": 37, "magnetic_order": "none"}, "notes_on_the_results": {"notes": ["At In, a coarser mesh of k-points changes the gradient by 5%.", "By Löwdin's projections, In's p orbital along the axis of Vzz holds 1.14 electrons, and the two across it 1.12 each on average. These counts move charge from anions to cations, so they compare only between sites with like neighbours, and to about 0.03 electron. In our tests an imbalance of under 0.2 electron followed the gradient poorly.", "At Ba and Mg, a coarser mesh of k-points may change the gradient by up to a quarter, or by 0.04 × 10²¹ V/m² where it is small.", "The remaining notes are on the crystal's structure and ground state.", "Another structure of this formula, one from Alexandria in space group R-3m, lies 18 meV per atom below the crystal."]}, "run_times": {"this_property": ["r²SCAN single point with electric field gradients (14 atoms, 450 k-points): 9 s on 16 vCPUs (AMD EPYC).", "r²SCAN single point with electric field gradients (14 atoms, 250 k-points): 20 s on 4 vCPUs (AMD EPYC).", "r²SCAN single point (14 atoms, 250 k-points): 25 s on 4 vCPUs (AMD EPYC).", "Together these used 5.4 vCPU-minutes."]}}